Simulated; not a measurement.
{"formula": "WMoSe2S2", "space_group": "P-6m2", "property": "point defect", "of": {"defect": "S vacancy"}, "method": {"name": "DD-RSH-CAM supercell at one k-point, with the atoms held where r²SCAN+rVV10 left them after a search in PBEsol, and corrected for its size", "program": "VASP 6.6.1, with our DFT code for the band gap and the permittivities, and pydefect 0.10.1 for the correction", "known_error": "Seven anion vacancies' levels were 0.2 eV from measured ones on average."}, "notes": ["Charges from +2 to −2 were calculated, in a supercell of 54 atoms whose images lie 9.7 Å apart. There, at one mean-value k-point, away from Γ, VASP relaxed nine defect structures with PBEsol, and then, with r²SCAN+rVV10, the best at each charge that the defect held. A relaxation stops, often at its first step in the second functional, once it is predicted to gain under 4 meV more in the first or 8 meV in the second, and that gain is counted. One that runs out of steps may have up to 50 meV left. The size correction (after Kumagai and Oba) uses a static permittivity of 6.1 to 14.9 by axis."], "caution": "Some of these results are doubtful; see the notes after them.", "structure": {"cell": {"a": 3.232, "c": 12.814}, "sites": [["W", "1a", 0, 0, 0], ["Mo", "1d", "1/3", "2/3", 0.5], ["Se", "2g", 0, 0, 0.3687], ["S", "2h", "1/3", "2/3", 0.1204]], "relaxed_in": "r²SCAN+rVV10", "starting_structure": "a calculated one from the Alexandria database"}, "values": {"host_band_gap_eV": 1.31, "stable_charges": [0, -1], "further_charges_may_be_stable": true, "transition_levels": [{"charges": "0/-1", "above_valence_band_eV": 1.04, "below_conduction_band_eV": 0.27}]}, "ground_state": {"method": "r²SCAN+rVV10", "program": "our DFT code", "energy_above_hull_meV_per_atom": 13, "magnetic_order": "none"}, "notes_on_the_results": {"notes": ["VASP then ran DD-RSH-CAM on three of the defect's structures and on the perfect cell, with the atoms held. Those are the states that were stable in r²SCAN or might become so, and the hybrid hasn't tested any other charge. The valence-band top is the perfect cell's highest level, moved by r²SCAN's step from its k-point to the true top, and the gap of 1.3 eV is DD-RSH-CAM's by our DFT code. These values leave out spin–orbit coupling, which narrows the ground state's gap by 0.04 eV. DD-RSH-CAM's share of exact exchange falls from 100% at short range to 8% at long range, which is the inverse of the crystal's electronic permittivity, and is half way between at 0.4 Å. Where a band edge is made of d levels whose shell isn't full, DD-RSH-CAM's gap can be far too wide: by 1 to 3 eV in the monoxides from MnO to NiO (Liu et al., 2020, J. Phys.: Condens. Matter 32, 015502). In our tests it is 0.7 eV too wide in TiO₂, whose shell is empty, and in LiCoO₂, whose cobalt has no moment, it is 6.5 eV where HSE06 gives 4.2.", "As the Fermi level rises through the gap, the defect's charge goes from 0 to −1. (0/−1) lies 1.04 eV above the valence-band top and 0.27 eV below the conduction-band bottom. No positive state was found to be stable in the gap.", "Counting from the valence-band top, the study from r²SCAN+rVV10's energies, in HSE06's gap of 1.3 eV, has (0/−1) at 1.01 eV. That puts (0/−1) 0.25 eV below HSE06's conduction-band bottom.", "At a charge of 0, its 3 nearest W (at first 2.42 Å away) move about 0.05 Å inwards. At a charge of −1, with one unpaired electron and 76% of the atoms' spin on two W, its 3 nearest W (at first 2.42 Å away) move by under 0.05 Å on average.", "The study in r²SCAN has these doubts, which the hybrid hasn't tested. With the Fermi level at the valence-band top, Se on S's site and a distant vacancy of Se together cost 0.6 eV less, so there this vacancy may turn into such a pair.", "The remaining notes are on the crystal's structure and ground state.", "At its size, the gap in r²SCAN+rVV10 is typically 20 to 40% too narrow, by our tests, and can be under half the real one."]}, "run_times": {"this_property": ["Our DFT code, r²SCAN DFPT permittivity and Born charges with their ground state (6 atoms, 300 k-points, further k-points of its own for the field's response): 25 s on 16 vCPUs (Intel Xeon).", "Our DFT code, RPA@r²SCAN dielectric matrix at one q-point with its ground state (6 atoms, 9 k-points, 1,041 empty bands, 150 eV screening cutoff): 23 s on 16 vCPUs (Intel Xeon).", "Our DFT code, DD-RSH-CAM single point, 2 runs (6 atoms, 243 k-points): 37 to 69 s each on 16 vCPUs (Intel Xeon).", "Our DFT code, DD-RSH-CAM's screened stand-in single point with band energies (6 atoms, 243 k-points, bands at 2 k-points): 50 s on 16 vCPUs (AMD EPYC).", "Our DFT code, r²SCAN single point, 2 runs (6 atoms): 3 s (98 k-points) and 6 s (432 k-points) on 4 vCPUs (AMD EPYC).", "Our DFT code, r²SCAN single point with band energies, 3 runs (6 atoms): from 6 s (300 k-points, bands at 12 k-points) to 20 s (300 k-points, bands at 124 k-points) on 4 vCPUs, summing to 35 s.", "Our DFT code, HSE06 single point with band energies (6 atoms, 243 k-points, bands at 2 k-points): 54 s on 16 vCPUs (Intel Xeon).", "Our DFT code, HSE06 single point (6 atoms, 243 k-points): 59 s on 16 vCPUs (AMD EPYC).", "Our DFT code, r²SCAN DFPT Γ-point phonons, permittivity and Born charges with their ground state (6 atoms, 300 k-points, further k-points of its own for the field's response): 19 s on 16 vCPUs (AMD EPYC).", "pydefect, finite-size charge corrections, 11 runs: 2 to 4 s each on 4 vCPUs (AMD EPYC), summing to 32 s.", "Its runs, timed or not, include those on the perfect crystal, and the semilocal search for the defect's structures."]}}